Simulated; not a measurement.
{"formula": "Tl2SnVF6", "space_group": "Pmmn", "property": "magnetic ground state among collinear orders", "method": {"name": "r²SCAN+U (U = 1 eV on V)", "program": "dft", "known_error": "On oxides and halides with a U in our tests, it told rightly whether a magnet has a net moment or is an antiferromagnet in 158 of 184, missed measured ordered moments by 0.3 μB on average, and gave an order to 10 of 11 that really have none. Its competing phases and elements may have used any of our builds. Put on one zero, their energies agreed within 0.13 meV per atom in nine of ten, but about one magnetic run in fifty ended in another state."}, "notes": ["The moments are spins alone, and a site's is that within a sphere whose radius is about 0.4 of its atom's shortest bond.", "The values with spin–orbit coupling rest on a further run, with no atom moved and the spins started along c. All the others leave it out.", "This is the lowest state found from 14 collinear starts.", "In our tests on five chlorides and bromides, the gap in r²SCAN with a U was up to 1.5 eV too narrow. We have tested no fluoride, whose gap may be several eV too narrow.", "With spin–orbit coupling a gap in r²SCAN+U is usually too narrow, so it needn't be nearer the real one than the gap without."], "caution": "Some of these results are doubtful; see the notes after them.", "structure": {"origin_choice": 2, "cell": {"a": 6.134, "b": 8.47, "c": 7.005}, "sites": [["Tl", "4e", 0.25, 0.0236, 0.266], ["Sn", "2a", 0.25, 0.25, 0.7625], ["V", "2b", 0.25, 0.75, 0.8268], ["F", "4e", 0.25, 0.5044, 0.8451], ["F", "4f", 0.4836, 0.25, -0.0209], ["F", "4f", 0.5036, 0.25, 0.3688]], "relaxed_in": "r²SCAN+U (U = 1 eV on V)", "starting_structure": "a calculated one from the Alexandria database"}, "values": {"magnetic_order": "ferromagnetic", "kind_of_order_is_decided_in_this_method": false, "net_moment_μB_per_formula_unit": 3.0, "magnetisation_T": 0.19, "site_moments_μB": {"V": 2.23}, "with_spin_orbit": {"sizes_of_spin_moments_μB": {"V": 2.22}, "net_spin_moment_μB_per_formula_unit": 3.0}, "without_it_on_the_same_k_points": {"sizes_of_spin_moments_μB": {"V": 2.23}, "net_spin_moment_μB_per_formula_unit": 3.0}}, "ground_state": {"method": "r²SCAN+U", "program": "dft", "energy_above_hull_meV_per_atom": 90}, "notes_on_the_results": {"notes": ["The lowest orders that were compared lie within 1 meV per magnetic atom of each other, so in this method the crystal would order only below about 10 K, if at all, unless other pairs of spins couple more strongly.", "The crystal's relaxation moved far from the starting structure.", "The magnetic order is undecided, since the lowest states are too close to rank with confidence. One of them has opposed spins and no net moment, and the values are for another."]}}